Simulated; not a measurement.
{"subject": "A step of wet etching: the Al–N bond of Al(OH)F(H₂O)–NHAl(OH)₂(H₂O), attacked in water by HF₂⁻, with 3 further water molecules", "context": "The cluster is a free molecule that stands for one site of AlN, with no lattice to hold it. A metal starts with at most four neighbours here, fewer than it has in many solids, and so may react far more easily than its film. Its levels include its uptake of water, which is taken to be fast, so they aren't like for like with a nonmetal's. It can take up only the case's own few waters, which it shares with any second metal, so it may still have too few. The etchant is met in buffered and dilute HF. Clusters and etchants are crossed systematically, so this needn't be a workable etch, and one step's rate isn't a film's etch rate.", "cluster_smiles": "[OH][Al]([OH])(<-[OH2])[NH:2][Al:1]([OH])(<-[OH2])[F]", "etchant_smiles": "[F-:3].F", "numbered_atoms": "1 is the centre, 2 leaves it, and 3 or an atom like it attacks. Protons on N, O, S and halogens are free to move, so the names are of the starting forms.", "total_charge": -1, "method": {"search": "A learned potential (OrbMol-v2), with a correction for the solvent that we fitted to DFT, searched at random for the complexes, intermediates and saddles, with protons passing directly or by way of the other molecules. It kept only paths on which the named etchant breaks the named bond, though a water may bind the centre too, and which leave the cluster's other bonds whole. So an attack by another of the molecules, on another bond or on a capping group may be faster. It also left out structures with a further bridge to a metal, which can be much lower. Most of that search ran on a quicker network that we taught to copy the potential, which then refined the lowest. A second search tried more of the waters on each metal, and other ways of sharing them and their protons, at the minima and saddles of the likelier paths, and a third did so again at those that then seemed to decide the barrier. DFT converged those that seemed clearly lower, and ωB97M-V chose among them. B3LYP-D4 binds each of a metal's ligands about 10 kJ/mol more weakly than ωB97M-V. That, and its liking for H₃O⁺, were then allowed for in choosing those forms, the paths and the side wells. All structures are closed shells, so no path by way of radicals, or of the solid's own electrons and holes, was searched.", "structures_and_vibrations": "B3LYP-D4 in PySCF, in a C-PCM continuum of water with SMD's radii (but at least 2 Å for metals), then converged the lowest candidates, followed each saddle downhill to both its ends by relaxations in short steps, and gave the vibrations, by differences of its forces. Its basis is def2-SVP on H to F, and def2-TZVP on heavier atoms without the main groups' f functions, with diffuse functions on N, chalcogens and halogens. Every structure, vibration and energy here is from DFT or beyond. ", "energies": "Final energies are single points by PySCF, in the def2-TZVPD basis with density fitting, in SMD's continuum of water at 25 °C, with SMD18's radii for Br and I and at least 2 Å for each metal. Elements past Kr have def2's scalar-relativistic core potentials, and there is no other relativity, no spin–orbit coupling and no counterpoise correction. The second continuum is C-PCM, with 1.2 times the van der Waals radii (1.32 Å for H, and at least 2.4 Å for metals) and no surface tensions. The values in a vacuum are on the same structures. There most ions with two or more negative charges don't bind their last electrons, which only the basis holds in. CCSD(T) is a composite estimate of its basis limit in a vacuum, with ωB97M-V's solvation energy added: Hartree–Fock in quadruple zeta, MP2's correlation extrapolated from triple and quadruple zeta (both by PySCF), and Psi4's DLPNO-CCSD(T) less its local MP2 in triple zeta, with its normal cut-offs, but for a tight one on pairs and looser ones on triples. The bases are jun-cc-pV(n+d)Z for H, B to F and Al to Cl, cc-pwCVnZ for the d block, and aug-cc-pwCVnZ less its highest diffuse shell for the heavier p block, with core potentials from Cu on. The d block's outer cores and the heavier p block's d shells are correlated, and other cores are frozen. On 14 small reactions of ours, the local approximation was 0.014 eV (0.6% of their mean size) from canonical CCSD(T) on average, and at most 0.04 eV (3%), and bound every complex a little too weakly.", "charges_and_bond_orders": "Charges, Wiberg's bond orders (both in intrinsic atomic orbitals) and frontier levels are ωB97M-V's in SMD. Atoms are numbered by their lines in that point's own structure, and angles are in degrees.", "free_energies": "A free energy adds to each method's energy the zero-point and thermal terms of a rigid rotor and harmonic oscillator, with Grimme's free-rotor entropy for soft modes, at 1 mol/L. Each state is the lowest arrangement that was found for it, with no symmetry number or entropy of conformers, so values are for one bond. Changes of conformer and of hydrogen bonds, the moves of protons away from an intermediate's centre or within the reactants' and products' complexes, and a metal's uptake of water are all taken to be fast.", "barriers_and_rates": "The barrier is the largest rise in free energy along the path, from the separate reactants, their complex, or any intermediate that is reached before that rise's top. B3LYP-D4, with estimated thermal terms, judges which minima off the path are so reached. But where such a minimum seemed deep enough to raise the barrier, and its way in lay within about 30 kJ/mol of that top, ωB97M-V at 25 °C settles it for all methods. Every method's barrier is along the path that is lowest by ωB97M-V, which needn't be its own lowest. Rates are Eyring's, with no tunnelling or recrossing. The continuum is that of pure water at 25 °C at every temperature, which is a rough stand-in for a hot or concentrated bath, and its own entropy is counted in the energy. Bringing molecules together costs a gas's entropy here, so a barrier from the separate reactants probably grows too fast with temperature, by roughly 15 kJ/mol in 100 K, and these rates give no reliable activation energy."}, "known_errors": "These calculations missed their check against measurements, in every method. On 31 measured rates of molecules in water, ωB97M-V's barriers are 13 kJ/mol (17%) off on average, which is over a hundredfold in rate. It orders 49 of 53 clearly different pairs of molecules' rates rightly, but its differences are about as far off as the measured ones are large. Against 19 etch rates of Si, Ge and their compounds, each taken as one site's barrier, it's 27 kJ/mol (30%) off, and orders only 16 of 21 clear pairs rightly, so it doesn't predict selectivities. Its 22 activation energies are 30 kJ/mol (51%) too low on average. No molecule tested an oxidation, fluoride's attack on Si, or any bond of Si or Ge but Si–O, and nothing tested HfO₂, ZrO₂, a low-k film or any III–V compound but AlN. For metals, ωB97M-V's barriers are 15 kJ/mol (29%) too low on average for eight exchanges on dissolved Al and Ga. Against nine etch rates of metals' oxides they are 44 (54%) too low, and order only 8 of 14 clear pairs rightly. In our own tests, three new searches in place of the one, with an earlier and less thorough way of following them up, moved 102 barriers by 4 kJ/mol (6%) on average, 13 of them by over 10, and by at most 26. Converging and vibrating the structures again in a triple-zeta basis on every atom moved 21 smaller cases' barriers by 1.2 kJ/mol (1.4%) on average, and by at most 4. The forces leave out the grid's response. Adding it, on a finer grid, moved 34 structures' free energies by 0.3 kJ/mol on average (0.4% of a typical barrier), and by at most 3.", "separate_reactants": {"about": "The zero of every level is the cluster alone at 1 mol/L, and the etchant together with its waters at 1 mol/L, each in the continuum. The cluster's form has NH₂(Al)(Al) and OH(Al) in place of the named form's NH(Al)(Al) and OH₂(Al), since none was found that is clearly lower by ωB97M-V. Its metal has taken up no more water there, so the other levels include any that it then binds. The etchant's waters are arranged as in a further search, for forms with fewer hydrogen bonds, whose softer vibrations lower the free energy. ", "cluster": {"centre": "Al6", "centre's_charge": 1.6, "centre's_neighbours": [{"atoms": "Al6–N5", "group": "NH₂(Al), which leaves", "length_ang": 1.918, "bond_order": 0.45, "charge": -1.07, "hydrogen_bonds_accepted": 0}, {"atoms": "Al6–O7", "group": "OH", "length_ang": 1.773, "bond_order": 0.55, "charge": -0.91, "hydrogen_bonds_accepted": 1, "angle_from_the_leaving_atom": 101}, {"atoms": "Al6–O8", "group": "OH", "length_ang": 1.739, "bond_order": 0.66, "charge": -0.99, "hydrogen_bonds_accepted": 0, "angle_from_the_leaving_atom": 112}, {"atoms": "Al6–F9", "group": "F", "length_ang": 1.705, "bond_order": 0.56, "charge": -0.66, "hydrogen_bonds_accepted": 0, "angle_from_the_leaving_atom": 108}], "highest_filled_eV": -10.97, "lowest_empty_eV": 0.445}, "etchant_with_its_waters": {"molecules": "HF₂⁻ + 3 H₂O", "highest_filled_eV": -11.33, "imaginary_modes_counted_as_real_per_cm": ["52i"]}}, "mechanism": "binding first: the metal takes a new group, beside its waters or in place of one, and the bond breaks afterwards", "lowest_path_found": [{"point": "the reactants' complex", "molecules": "Al₂H₁₃NO₇F⁺ + 2 F⁻ + H₂O", "free_energy_at_25_C_kJ_per_mol": {"ωB97M-V": -11.2, "PBE0-D3(BJ)": -7.8, "r²SCAN-D4": -25.1, "LC-ωPBE-D3(BJ)": -7.6, "ωB97M-V in C-PCM": -30.8}, "energy_without_thermal_terms_by_ωB97M-V_kJ_per_mol": -115.3, "centre": "Al6", "centre's_charge": 1.47, "centre's_neighbours": [{"atoms": "Al6–N5", "group": "NH₂(Al), which leaves", "length_ang": 1.991, "bond_order": 0.41, "charge": -1.05, "hydrogen_bonds_accepted": 0}, {"atoms": "Al6–O7", "group": "OH₂", "length_ang": 1.948, "bond_order": 0.37, "charge": -0.74, "hydrogen_bonds_accepted": 0, "angle_from_the_leaving_atom": 93}, {"atoms": "Al6–O8", "group": "OH₂", "length_ang": 1.957, "bond_order": 0.35, "charge": -0.76, "hydrogen_bonds_accepted": 0, "angle_from_the_leaving_atom": 88}, {"atoms": "Al6–F9", "group": "F", "length_ang": 1.762, "bond_order": 0.48, "charge": -0.7, "hydrogen_bonds_accepted": 0, "angle_from_the_leaving_atom": 95}, {"atoms": "Al6–O12", "group": "OH₂", "length_ang": 1.981, "bond_order": 0.35, "charge": -0.75, "hydrogen_bonds_accepted": 0, "angle_from_the_leaving_atom": 92}, {"atoms": "Al6–O13", "group": "OH₂", "length_ang": 1.965, "bond_order": 0.37, "charge": -0.76, "hydrogen_bonds_accepted": 0, "angle_from_the_leaving_atom": 174}]}, {"point": "saddle 1", "what": "Between the two ends of its descents, Al6–F10 forms and H24 moves from F10 to O12.", "unstable_mode_per_cm": "73i", "that_mode_mostly_changes": ["Al6–F10"], "free_energy_at_25_C_kJ_per_mol": {"ωB97M-V": 24.6, "PBE0-D3(BJ)": 17.8, "r²SCAN-D4": 5.2, "LC-ωPBE-D3(BJ)": 29.2, "ωB97M-V in C-PCM": 17.3}, "energy_without_thermal_terms_by_ωB97M-V_kJ_per_mol": -67.3, "centre": "Al6", "centre's_charge": 1.53, "centre's_neighbours": [{"atoms": "Al6–N5", "group": "NH₂(Al), which leaves", "length_ang": 1.918, "bond_order": 0.44, "charge": -1.06, "hydrogen_bonds_accepted": 0}, {"atoms": "Al6–O7", "group": "OH", "length_ang": 1.751, "bond_order": 0.65, "charge": -0.99, "hydrogen_bonds_accepted": 0, "angle_from_the_leaving_atom": 113}, {"atoms": "Al6–O8", "group": "OH", "length_ang": 1.759, "bond_order": 0.59, "charge": -0.94, "hydrogen_bonds_accepted": 1, "angle_from_the_leaving_atom": 117}, {"atoms": "Al6–F9", "group": "F", "length_ang": 1.742, "bond_order": 0.49, "charge": -0.65, "hydrogen_bonds_accepted": 1, "angle_from_the_leaving_atom": 100}, {"atoms": "Al6–F10", "group": "FH", "length_ang": 2.605, "bond_order": 0.12, "charge": -0.58, "hydrogen_bonds_accepted": 0, "angle_from_the_leaving_atom": 77}], "other_changing_bonds": [{"atoms": "F10–H24", "length_ang": 1.082, "bond_order": 0.47}, {"atoms": "O12–H24", "length_ang": 1.286, "bond_order": 0.36}]}, {"point": "intermediate 1", "what": "an intermediate with the bond whole, and a new group other than water on the metal", "molecules": "Al₂H₁₁NO₆F₂ + F⁻ + 2 H₂O", "free_energy_at_25_C_kJ_per_mol": {"ωB97M-V": -40.6, "PBE0-D3(BJ)": -30.8, "r²SCAN-D4": -48.7, "LC-ωPBE-D3(BJ)": -30.4, "ωB97M-V in C-PCM": -51.9}, "energy_without_thermal_terms_by_ωB97M-V_kJ_per_mol": -142.8, "centre": "Al6", "centre's_charge": 1.5, "centre's_neighbours": [{"atoms": "Al6–N5", "group": "NH₂(Al), which leaves", "length_ang": 1.993, "bond_order": 0.4, "charge": -1.04, "hydrogen_bonds_accepted": 0}, {"atoms": "Al6–O7", "group": "OH₂", "length_ang": 2.018, "bond_order": 0.31, "charge": -0.73, "hydrogen_bonds_accepted": 0, "angle_from_the_leaving_atom": 88}, {"atoms": "Al6–F9", "group": "F", "length_ang": 1.769, "bond_order": 0.47, "charge": -0.7, "hydrogen_bonds_accepted": 0, "angle_from_the_leaving_atom": 93}, {"atoms": "Al6–F11", "group": "F", "length_ang": 1.776, "bond_order": 0.47, "charge": -0.7, "hydrogen_bonds_accepted": 0, "angle_from_the_leaving_atom": 94}, {"atoms": "Al6–O12", "group": "OH₂", "length_ang": 1.959, "bond_order": 0.34, "charge": -0.75, "hydrogen_bonds_accepted": 0, "angle_from_the_leaving_atom": 95}, {"atoms": "Al6–O13", "group": "OH₂", "length_ang": 2.006, "bond_order": 0.33, "charge": -0.71, "hydrogen_bonds_accepted": 0, "angle_from_the_leaving_atom": 176}]}, {"point": "saddle 2", "what": "Between the two ends of its descents, Al6–F11 forms.", "unstable_mode_per_cm": "106i", "that_mode_mostly_changes": ["Al6–F11"], "free_energy_at_25_C_kJ_per_mol": {"ωB97M-V": -6.7, "PBE0-D3(BJ)": 0.0, "r²SCAN-D4": -15.5, "LC-ωPBE-D3(BJ)": 3.4, "ωB97M-V in C-PCM": -22.2}, "energy_without_thermal_terms_by_ωB97M-V_kJ_per_mol": -105.1, "centre": "Al6", "centre's_charge": 1.51, "centre's_neighbours": [{"atoms": "Al6–N5", "group": "NH₂(Al), which leaves", "length_ang": 1.954, "bond_order": 0.43, "charge": -1.05, "hydrogen_bonds_accepted": 0}, {"atoms": "Al6–O7", "group": "OH₂", "length_ang": 1.959, "bond_order": 0.35, "charge": -0.74, "hydrogen_bonds_accepted": 0, "angle_from_the_leaving_atom": 88}, {"atoms": "Al6–O8", "group": "OH₂", "length_ang": 1.953, "bond_order": 0.36, "charge": -0.74, "hydrogen_bonds_accepted": 0, "angle_from_the_leaving_atom": 90}, {"atoms": "Al6–F9", "group": "F", "length_ang": 1.734, "bond_order": 0.5, "charge": -0.68, "hydrogen_bonds_accepted": 0, "angle_from_the_leaving_atom": 105}, {"atoms": "Al6–F10", "group": "F", "length_ang": 1.732, "bond_order": 0.52, "charge": -0.68, "hydrogen_bonds_accepted": 0, "angle_from_the_leaving_atom": 148}, {"atoms": "Al6–F11", "group": "F", "length_ang": 2.724, "bond_order": 0.12, "charge": -0.7, "hydrogen_bonds_accepted": 2, "angle_from_the_leaving_atom": 72}]}, {"point": "intermediate 2", "what": "an intermediate with the bond whole, and a new group other than water on the metal", "molecules": "Al₂H₉NO₅F₃⁻ + 3 H₂O", "free_energy_at_25_C_kJ_per_mol": {"ωB97M-V": -63.9, "PBE0-D3(BJ)": -49.0, "r²SCAN-D4": -68.7, "LC-ωPBE-D3(BJ)": -49.2, "ωB97M-V in C-PCM": -74.3}, "energy_without_thermal_terms_by_ωB97M-V_kJ_per_mol": -169.3, "centre": "Al6", "centre's_charge": 1.49, "centre's_neighbours": [{"atoms": "Al6–N5", "group": "NH₂(Al), which leaves", "length_ang": 2.025, "bond_order": 0.38, "charge": -1.05, "hydrogen_bonds_accepted": 0}, {"atoms": "Al6–O7", "group": "OH₂", "length_ang": 2.033, "bond_order": 0.31, "charge": -0.73, "hydrogen_bonds_accepted": 0, "angle_from_the_leaving_atom": 90}, {"atoms": "Al6–O8", "group": "OH₂", "length_ang": 2.016, "bond_order": 0.32, "charge": -0.73, "hydrogen_bonds_accepted": 0, "angle_from_the_leaving_atom": 85}, {"atoms": "Al6–F9", "group": "F", "length_ang": 1.782, "bond_order": 0.47, "charge": -0.7, "hydrogen_bonds_accepted": 0, "angle_from_the_leaving_atom": 92}, {"atoms": "Al6–F10", "group": "F", "length_ang": 1.798, "bond_order": 0.44, "charge": -0.67, "hydrogen_bonds_accepted": 1, "angle_from_the_leaving_atom": 92}, {"atoms": "Al6–F11", "group": "F", "length_ang": 1.809, "bond_order": 0.44, "charge": -0.66, "hydrogen_bonds_accepted": 1, "angle_from_the_leaving_atom": 171}]}, {"point": "held point 1", "what": "No lower saddle was found for this part, in which Al6–N5 breaks. In its place this is the structure relaxed with N5–Al6 held apart, from which DFT falls to the bonded side when it's let go.", "force_left_on_that_bond_eV_per_ang": 0.06, "free_energy_at_25_C_kJ_per_mol": {"ωB97M-V": -19.4, "PBE0-D3(BJ)": -11.4, "r²SCAN-D4": -29.4, "LC-ωPBE-D3(BJ)": -4.2, "ωB97M-V in C-PCM": -37.3}, "energy_without_thermal_terms_by_ωB97M-V_kJ_per_mol": -105.0, "centre": "Al6", "centre's_charge": 1.56, "centre's_neighbours": [{"atoms": "Al6–N5", "group": "NH₂(Al), which leaves", "length_ang": 3.518, "bond_order": 0.05, "charge": -1.11, "hydrogen_bonds_accepted": 0}, {"atoms": "Al6–O7", "group": "OH₂", "length_ang": 1.886, "bond_order": 0.4, "charge": -0.75, "hydrogen_bonds_accepted": 0, "angle_from_the_leaving_atom": 79}, {"atoms": "Al6–O8", "group": "OH₂", "length_ang": 1.937, "bond_order": 0.36, "charge": -0.73, "hydrogen_bonds_accepted": 0, "angle_from_the_leaving_atom": 76}, {"atoms": "Al6–F9", "group": "F", "length_ang": 1.724, "bond_order": 0.52, "charge": -0.68, "hydrogen_bonds_accepted": 0, "angle_from_the_leaving_atom": 175}, {"atoms": "Al6–F10", "group": "F", "length_ang": 1.767, "bond_order": 0.47, "charge": -0.65, "hydrogen_bonds_accepted": 1, "angle_from_the_leaving_atom": 81}, {"atoms": "Al6–F11", "group": "F", "length_ang": 1.751, "bond_order": 0.5, "charge": -0.69, "hydrogen_bonds_accepted": 0, "angle_from_the_leaving_atom": 76}], "other_imaginary_modes_counted_as_real_per_cm": ["14i"]}, {"point": "the products' complex", "molecules": "AlH₅O₃F₃⁻ + AlH₈NO₄ + H₂O", "free_energy_at_25_C_kJ_per_mol": {"ωB97M-V": -94.5, "PBE0-D3(BJ)": -74.1, "r²SCAN-D4": -104.0, "LC-ωPBE-D3(BJ)": -79.9, "ωB97M-V in C-PCM": -103.5}, "energy_without_thermal_terms_by_ωB97M-V_kJ_per_mol": -192.3, "centre": "Al6", "centre's_charge": 1.49, "centre's_neighbours": [{"atoms": "Al6–N5", "group": "NH₃(Al), which leaves", "length_ang": 6.228, "bond_order": 0, "charge": -0.8, "hydrogen_bonds_accepted": 0}, {"atoms": "Al6–O7", "group": "OH₂", "length_ang": 1.994, "bond_order": 0.32, "charge": -0.74, "hydrogen_bonds_accepted": 0}, {"atoms": "Al6–O8", "group": "OH", "length_ang": 1.857, "bond_order": 0.47, "charge": -0.9, "hydrogen_bonds_accepted": 1}, {"atoms": "Al6–F9", "group": "F", "length_ang": 1.803, "bond_order": 0.42, "charge": -0.67, "hydrogen_bonds_accepted": 1}, {"atoms": "Al6–F10", "group": "F", "length_ang": 1.785, "bond_order": 0.47, "charge": -0.71, "hydrogen_bonds_accepted": 0}, {"atoms": "Al6–F11", "group": "F", "length_ang": 1.786, "bond_order": 0.45, "charge": -0.71, "hydrogen_bonds_accepted": 0}, {"atoms": "Al6–O12", "group": "OH₂", "length_ang": 2.103, "bond_order": 0.27, "charge": -0.7, "hydrogen_bonds_accepted": 0}]}], "barrier": {"at_25_C_kJ_per_mol": {"ωB97M-V": 44.5, "PBE0-D3(BJ)": 37.6, "r²SCAN-D4": 39.3, "LC-ωPBE-D3(BJ)": 45.0, "ωB97M-V in C-PCM": 48.1}, "range_over_the_methods_kJ_per_mol": 10.5, "that_range_as_percent_of_ωB97M-V's_barrier": 24, "by_ωB97M-V_it_runs": "from intermediate 2 to held point 1", "its_parts_by_ωB97M-V_kJ_per_mol": {"energy_in_a_vacuum": 19.1, "the_continuum": 45.2, "zero_point_energy": -14.4, "thermal_enthalpy": 2.5, "minus_T_times_entropy": -7.9}, "the_same_rise_by_the_structures'_B3LYP-D4_kJ_per_mol": 39.6}, "rates": [{"celsius": 25, "barrier_by_ωB97M-V_kJ_per_mol": 44.5, "log10_of_the_rate_per_second_with_1_mol_per_L_of_etchant": {"ωB97M-V": 5.0, "PBE0-D3(BJ)": 6.2, "r²SCAN-D4": 5.9, "LC-ωPBE-D3(BJ)": 4.9, "ωB97M-V in C-PCM": 4.4}}, {"celsius": 80, "barrier_by_ωB97M-V_kJ_per_mol": 43.7, "log10_of_the_rate_per_second_with_1_mol_per_L_of_etchant": {"ωB97M-V": 6.4, "PBE0-D3(BJ)": 7.4, "r²SCAN-D4": 7.2, "LC-ωPBE-D3(BJ)": 6.3, "ωB97M-V in C-PCM": 5.7}}], "net_reaction": {"about": "That bond's reaction with the neutral reagent, between separate molecules in the continuum with no explicit water, each at 1 mol/L but for water, which is pure. The form of [OH][Al]([OH])(<-[OH2])[NH][Al]([OH])(<-[OH2])[F] that is used has NH₂(Al)(Al) and OH(Al) in place of the named form's NH(Al)(Al) and OH₂(Al), since none was found that is clearly lower by ωB97M-V. The form of [NH2][Al]([OH])([OH])<-[OH2] that is used has NH₃(Al) and OH(Al) in place of the named form's NH₂(Al) and OH₂(Al), since none was found that is clearly lower by ωB97M-V. Against eight measured equilibria, ωB97M-V's net reactions are 28 kJ/mol (109%) too favourable for the four in which HF replaces a borate's OH, and 6 (47%) off on average for the rest. Against the NBS tables (Wagman et al., J. Phys. Chem. Ref. Data 11, Suppl. 2, 1982), ωB97M-V in SMD hydrates a lone HF 14 kJ/mol (43%) too weakly, and a water 4 kJ/mol (16%) too strongly, which by itself makes the side with HF too high.", "smiles": "F + [OH][Al]([OH])(<-[OH2])[NH][Al]([OH])(<-[OH2])[F] >> [NH2][Al]([OH])([OH])<-[OH2] + [OH][Al](<-[OH2])([F])[F]", "free_energy_at_25_C_kJ_per_mol": {"ωB97M-V": -88.9, "PBE0-D3(BJ)": -80.3, "r²SCAN-D4": -86.9, "LC-ωPBE-D3(BJ)": -84.1, "CCSD(T)": -93.5, "ωB97M-V in C-PCM": -79.8}, "energy_without_thermal_terms_by_ωB97M-V_kJ_per_mol": -75.1}, "other_saddles_or_held_points": {"about": "These are the structures' own B3LYP-D4 energies, with no thermal terms, above the reactants' complex. None is on the paths above.", "list": [{"between": ["the products' complex", "intermediate 1"], "is_a_saddle": true, "energy_kJ_per_mol": 42.5, "changing_bonds_ang": ["N–Al 3.11"]}]}, "starts_in_the_search": 10583, "doubts": ["Some of these results are doubtful; see the notes after them."], "series": ["M(OH)F(H₂O)–NHM(OH)₂(H₂O), in which what changes is the element M", "Al(OH)F(H₂O)–NHAl(OH)₂(H₂O) with each etchant"], "structures_ang": {"the separate cluster": ["O 0.957 2.747 -0.684", "Al 0.878 1.086 -0.197", "O 2.203 0.341 0.637", "O 0.548 0.195 -1.786", "N -0.664 0.599 0.818", "Al -1.328 -1.195 0.680", "O -1.091 -1.520 -1.047", "O -0.530 -2.275 1.784", "F -2.986 -1.183 1.078", "H 1.302 3.404 -0.065", "H 3.103 0.472 0.310", "H -0.138 -0.588 -1.641", "H 0.294 0.703 -2.574", "H -1.426 1.239 0.563", "H -1.068 -2.429 -1.379", "H -0.480 0.797 1.810", "H 0.425 -2.395 1.695"], "the reactants' complex": ["O 0.749 -2.527 -1.948", "Al -1.587 1.767 -1.214", "O -0.404 1.635 -2.524", "O -2.474 0.270 -0.884", "N -0.451 1.854 0.307", "Al 0.805 0.364 0.713", "O 1.145 -0.003 -1.170", "O -0.737 -0.843 0.725", "F 2.226 1.398 0.835", "F 0.297 -3.157 0.510", "F 2.279 -0.877 3.584", "O 0.538 0.582 2.664", "O 1.893 -1.223 1.110", "O -2.603 3.167 -1.479", "H 1.559 -2.959 -2.259", "H 0.642 0.582 -1.812", "H -0.501 -1.812 0.619", "H -2.997 -0.158 -1.574", "H -1.031 1.996 1.141", "H 1.020 -0.943 -1.491", "H -1.466 -0.598 0.082", "H -0.698 1.405 -3.415", "H 0.119 2.704 0.255", "H -0.330 0.284 2.977", "H 1.241 0.017 3.177", "H 2.160 -1.223 2.085", "H 1.406 -2.080 0.937", "H 0.586 -2.891 -1.030", "H -3.385 3.268 -0.920"], "saddle 1": ["O 2.515 1.213 0.579", "Al 1.217 0.105 0.964", "O 1.361 -1.033 2.293", "O -0.225 1.066 1.459", "N 0.977 -0.873 -0.654", "Al -0.444 -0.614 -1.915", "O -0.685 -1.992 -2.967", "O -1.845 0.292 -1.355", "F 0.300 0.545 -2.981", "F -1.464 -2.342 -0.253", "F -2.099 0.113 2.613", "O -1.108 -2.157 2.081", "O -1.053 2.697 -0.417", "O 1.487 2.623 -1.609", "H 2.797 1.845 1.254", "H 2.110 -1.644 2.293", "H -1.071 0.653 1.977", "H -0.555 1.771 0.816", "H 1.849 -0.768 -1.188", "H -1.084 -2.767 -2.549", "H 0.953 -1.865 -0.394", "H -2.378 -0.144 -0.677", "H -1.592 -1.310 2.347", "H -1.296 -2.267 0.813", "H -0.152 -1.914 2.218", "H -1.429 1.887 -0.853", "H -0.181 2.822 -0.861", "H 1.929 2.165 -0.855", "H 1.167 1.895 -2.181"], "intermediate 1": ["O -1.658 -2.638 -2.333", "Al 0.652 1.482 2.039", "O 1.837 0.209 2.333", "O -0.894 0.701 2.440", "N 0.648 1.930 0.196", "Al -0.463 1.016 -1.184", "O 0.985 -0.380 -1.342", "O 1.174 -2.439 2.094", "F -1.816 2.133 -0.954", "F -0.016 -2.495 -0.318", "F 0.310 1.863 -2.540", "O -1.299 -0.249 0.056", "O -1.493 0.002 -2.575", "O 0.921 2.985 2.908", "H -1.257 -3.113 -3.077", "H 0.732 -1.290 -1.003", "H 1.412 -1.483 2.180", "H -1.610 1.270 2.753", "H 1.615 1.887 -0.141", "H 1.328 -0.496 -2.241", "H 0.740 -2.503 1.214", "H 2.745 0.361 2.038", "H 0.396 2.919 0.109", "H -0.925 -1.169 0.037", "H -1.265 0.059 1.016", "H -1.185 0.214 -3.470", "H -1.564 -0.998 -2.527", "H 0.966 2.945 3.872", "H -1.013 -2.724 -1.581"], "saddle 2": ["O -2.854 0.348 0.553", "Al -1.711 -0.842 1.198", "O -1.825 -1.029 2.939", "O -1.773 -2.442 0.455", "N -0.050 -0.161 0.580", "Al 0.088 0.417 -1.282", "O -1.213 1.825 -0.877", "O 1.468 -0.924 -1.613", "F -1.102 -0.511 -2.138", "F 0.837 1.468 -2.438", "F 1.891 1.833 0.189", "O 0.543 -3.244 -0.657", "O 3.604 0.046 -0.355", "O 0.186 3.695 0.400", "H -3.640 0.591 1.060", "H -1.971 -0.232 3.466", "H -0.824 2.613 -0.402", "H -2.353 -3.115 0.835", "H 0.223 0.661 1.129", "H -1.950 1.453 -0.308", "H 0.439 4.440 -0.165", "H 2.341 -0.704 -1.177", "H 0.684 -0.845 0.783", "H -0.342 -3.009 -0.258", "H 0.349 -3.890 -1.353", "H 3.829 -0.434 0.457", "H 2.988 0.790 -0.067", "H 1.194 -1.830 -1.287", "H 0.943 3.032 0.334"], "intermediate 2": ["O -2.306 -1.257 2.700", "Al -1.268 -0.885 1.342", "O 0.419 -0.993 1.905", "O -1.533 -1.865 -0.113", "N -1.411 0.850 0.613", "Al -0.072 1.543 -0.739", "O 0.338 -0.357 -1.330", "O 1.275 1.278 0.737", "F -0.348 3.227 -0.225", "F -1.307 1.559 -2.047", "F 1.308 2.009 -1.813", "O -3.009 -0.563 -2.108", "O 2.252 -1.749 0.046", "O 3.611 1.386 -0.705", "H -3.261 -1.273 2.553", "H 0.588 -1.195 2.835", "H 1.156 -0.772 -0.957", "H -1.469 -2.829 -0.073", "H -2.332 0.965 0.179", "H -0.368 -1.012 -1.095", "H 2.879 1.695 -1.292", "H 1.110 0.465 1.284", "H -1.402 1.542 1.368", "H -2.428 0.229 -2.149", "H -2.585 -1.112 -1.411", "H 2.165 -2.685 -0.189", "H 1.629 -1.614 0.804", "H 2.211 1.243 0.428", "H 4.159 2.169 -0.546"], "held point 1": ["O -0.946 -1.929 -0.830", "Al -1.076 -1.532 0.932", "O -2.258 -2.735 1.472", "O 0.525 -1.723 1.684", "N -1.519 0.198 1.236", "Al -0.171 1.773 -1.606", "O 1.261 0.648 -1.116", "O -0.972 0.159 -2.316", "F 0.430 2.436 -3.080", "F 0.415 2.887 -0.365", "F -1.799 2.405 -1.487", "O 1.519 -1.894 -1.885", "O 0.748 2.660 2.265", "O 2.105 0.407 1.335", "H -1.520 -2.636 -1.158", "H -2.556 -2.668 2.389", "H 1.611 0.630 -0.164", "H 0.982 -2.567 1.574", "H -2.357 0.657 0.891", "H 1.390 -0.276 -1.474", "H 1.683 1.154 1.815", "H -1.880 0.309 -2.622", "H -0.877 0.900 1.595", "H 0.640 -2.089 -1.465", "H 2.177 -2.330 -1.322", "H 0.599 2.852 1.310", "H 1.294 3.390 2.592", "H -0.996 -0.691 -1.738", "H 1.546 -0.396 1.538"], "the products' complex": ["O 0.750 -2.444 0.017", "Al -0.968 -1.935 -0.077", "O -2.294 -2.970 0.508", "O -1.368 -0.352 -0.838", "N -1.072 -2.901 -1.891", "Al 0.968 2.308 0.846", "O -0.880 1.934 0.198", "O 1.044 0.663 1.704", "F 1.498 1.727 -0.776", "F 2.614 2.817 1.315", "F 0.158 3.175 2.181", "O 0.757 4.138 -0.168", "O -0.786 -1.019 1.658", "O 2.183 -0.743 -1.606", "H 1.184 -2.295 0.868", "H -2.545 -2.857 1.434", "H -1.545 2.073 0.888", "H -1.516 -0.310 -1.791", "H -0.886 -3.903 -1.787", "H -1.074 1.019 -0.223", "H 1.923 0.150 -1.288", "H 1.883 0.195 1.595", "H -1.991 -2.825 -2.336", "H 1.380 4.235 -0.907", "H -0.389 -2.552 -2.569", "H -1.588 -0.592 1.995", "H -0.012 -0.287 1.686", "H 0.899 4.915 0.397", "H 1.672 -1.367 -1.032"]}, "notes_on_the_results": {"doubts": ["The highest point of the climb is held point 1, and no saddle, so the barrier is only a rough one."]}, "run_times": ["search by a learned potential (OrbMol-v2) plus a model of solvation (29 atoms): 747 s on 32 vCPUs (Intel Xeon).", "convergence of saddles, with the descents to their ends, by B3LYP-D4 in C-PCM water, in PySCF, 5 runs (29 atoms): 311 to 816 s each on 16 vCPUs (AMD EPYC).", "relaxation of the lowest candidates by B3LYP-D4 in C-PCM water, in PySCF, 8 runs (29 atoms): 73 to 492 s each on 16 vCPUs (AMD EPYC, Intel Xeon).", "search by a learned potential (OrbMol-v2) plus a model of solvation, 11 runs (11 to 29 atoms): 48 to 2,083 s each on 16 vCPUs (AMD EPYC, Intel Xeon).", "vibrations by B3LYP-D4 in C-PCM water, in PySCF, 8 runs (29 atoms): 576 to 947 s each on 32 vCPUs (AMD EPYC, Intel Xeon).", "def2-TZVPD single points in PySCF, in four functionals in SMD water, and in ωB97M-V also in C-PCM and a vacuum, 14 runs (29 atoms): 598 to 991 s each on 8 vCPUs (AMD EPYC, Intel Xeon).", "relaxed scan of a bond by B3LYP-D4 in C-PCM water, in PySCF (29 atoms): 707 s on 16 vCPUs (AMD EPYC).", "relaxation of the lowest candidates by B3LYP-D4 in C-PCM water, in PySCF (17 atoms): 157 s on 8 vCPUs (AMD EPYC).", "vibrations by B3LYP-D4 in C-PCM water, in PySCF (17 atoms): 214 s on 16 vCPUs (AMD EPYC).", "relaxation of the lowest candidates by B3LYP-D4 in C-PCM water, in PySCF, 7 runs (2 to 12 atoms): 12 to 152 s each on 4 vCPUs (AMD EPYC, Intel Xeon).", "vibrations by B3LYP-D4 in C-PCM water, in PySCF, 6 runs (2 to 12 atoms): 7 to 189 s each on 4 vCPUs (AMD EPYC, Intel Xeon).", "def2-TZVPD single points in PySCF, in four functionals in SMD water, and in ωB97M-V also in C-PCM and a vacuum, 6 runs (2 to 17 atoms): 11 to 362 s each on 4 vCPUs (AMD EPYC, Intel Xeon).", "search by a learned potential (OrbMol-v2) plus a model of solvation, 2 runs (2 to 8 atoms): 11 to 169 s each on 4 vCPUs (AMD EPYC)."]}